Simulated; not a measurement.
{"material": "amorphous Ge₄₆Te₅₄", "nominal_atomic_percent": {"Ge": 46.0, "Te": 54.0}, "how_its_cells_were_made": "A learned potential (a NEP) cooled 6 melts of about 100 atoms (starting temperature 1200 K) at 0.7 to 6.3 K/ps, under 0.3 GPa, and another, PET-MAD, annealed them. VASP, in r²SCAN+rVV10 without spin, then relaxed each glass's atoms and volume at 0 K. The melts were cooled under a load, which was chosen to bring six trial glasses near their measured densities. So fast a quench leaves more disorder than a real glass has, and the composition may really crystallise or unmix.", "remarks": ["Some of these results are doubtful; see the notes after them."], "cell": "Number 5 of 5. One cell's values scatter about the glass's.", "atoms_in_the_cell": {"Ge": 46, "Te": 54}, "structure": {"method": "A learned potential's quench, last relaxed in r²SCAN+rVV10 by our DFT code.", "cubic_cell_side_angstrom": 14.475, "positions_angstrom": {"Ge": [[14.12, 10.62, 7.74], [7.12, 10.73, 0.16], [1.28, 1.97, 5.35], [0.12, 5.77, 4.63], [9.43, 10.09, 9.19], [8.61, 8.58, 3.33], [2.14, 0.62, 12.71], [8.19, 12.72, 1.08], [0.54, 3.08, 8.96], [3.95, 13.27, 1.29], [0.43, 6.74, 11.73], [13.53, 3.69, 13.38], [12.32, 11.1, 11.48], [9.75, 4.34, 1.06], [13.34, 12.58, 0.73], [2.89, 7.94, 7.07], [10.79, 0.75, 0.65], [8.54, 4.3, 11.75], [11.59, 11.84, 6.4], [8.18, 3.88, 8.4], [12.13, 0.73, 8.39], [13.11, 6.36, 6.59], [3.9, 3.07, 1.45], [7.15, 1.74, 1.76], [6.04, 10.08, 7.55], [2.13, 4.32, 4.95], [11.22, 5.89, 9.27], [12.56, 7.52, 2.6], [2.91, 11.08, 12.4], [3.89, 7.51, 11.8], [6.09, 5.95, 5.84], [4.43, 5.01, 4.08], [10.82, 10.01, 0.32], [10.3, 5.45, 5.18], [1.26, 13.65, 8.84], [9.11, 0.49, 7.77], [7.83, 11.85, 4.87], [4.57, 2.94, 8.3], [1.27, 10.0, 1.84], [1.91, 6.13, 0.77], [9.57, 13.1, 11.89], [7.12, 13.52, 8.49], [0.5, 1.87, 14.4], [13.18, 1.73, 5.05], [1.64, 12.2, 4.52], [7.47, 7.51, 10.29]], "Te": [[2.33, 0.12, 3.7], [13.55, 13.82, 6.45], [7.44, 3.99, 14.08], [0.32, 11.19, 10.34], [1.36, 3.54, 1.84], [12.71, 4.81, 3.03], [2.82, 2.96, 10.59], [7.33, 2.27, 6.57], [9.57, 2.25, 2.83], [11.47, 8.0, 5.11], [12.09, 13.58, 12.83], [14.11, 0.91, 10.33], [11.02, 2.95, 13.47], [8.58, 9.69, 6.65], [2.69, 5.12, 12.45], [2.42, 8.7, 13.71], [9.57, 2.43, 10.16], [4.79, 5.56, 1.46], [10.91, 12.34, 9.01], [5.27, 12.14, 13.49], [0.15, 7.97, 8.16], [10.54, 12.02, 2.1], [5.62, 0.69, 10.01], [2.2, 11.19, 6.91], [10.11, 7.6, 1.21], [13.52, 4.52, 10.84], [7.09, 11.39, 10.04], [6.31, 9.05, 1.92], [9.03, 6.22, 7.55], [2.83, 1.07, 7.32], [12.26, 3.13, 7.16], [6.41, 4.9, 10.15], [5.07, 2.4, 3.74], [6.29, 7.68, 12.73], [11.99, 8.49, 9.52], [5.05, 8.4, 5.35], [4.45, 1.36, 14.04], [13.39, 0.76, 1.74], [9.13, 10.43, 12.79], [13.21, 9.81, 13.88], [6.58, 13.72, 2.85], [7.94, 5.96, 3.74], [9.84, 6.6, 11.57], [9.69, 13.76, 5.44], [13.66, 6.22, 14.14], [3.51, 11.01, 3.06], [1.54, 12.71, 14.13], [13.91, 11.12, 3.57], [8.18, 0.12, 13.75], [4.23, 8.7, 9.38], [3.58, 13.3, 10.44], [5.7, 12.62, 6.39], [1.61, 7.5, 3.17], [2.8, 5.16, 7.4]]}}, "density": {"method": "The volume that VASP's r²SCAN+rVV10 gave after the learned potential's quench.", "known_error": "It was about 4% under the measured density in 32 chalcogenide glasses and films.", "g_per_cm3": 5.6}, "thermal_conductivity": {"method": "Calculated by the harmonic theory of Allen and Feldman, in r²SCAN+rVV10 without spin, by our plane-wave PAW DFT code. That relaxed the cell's atoms again at its volume, to 0.003 eV/Å, and found its force constants by perturbation theory, at 300 eV and Γ. They were interpolated to 4×4×4 wavevectors, with the long-ranged forces of the Born charges. A mode's diffusivity sums its couplings to the others by the heat flux, and we gave that sum's delta function a Gaussian's standard deviation of 0.32 meV, which is four spacings of the lower half of the modes. The modes have Bose–Einstein statistics, and the structure is frozen at every temperature. Anharmonicity, the long free paths of sound waves, any electrons' heat and a film's interfaces are left out.", "known_error": "It usually reads low, and it failed its check on changes. For about 35 chalcogenide glasses and films at room temperature, it gave a median of about 0.75 of the measured value, and 0.6 to 1.15 for eight in ten. Most bulk selenides read about 0.7, as did Ge₂Sb₂Te₅, the best-measured film, while one laboratory's films and two Te-rich glasses mostly read high. It followed the changes among bulk Ge–Ga–Se glasses, but among like tellurides it did worse than assuming none. Other temperatures are unchecked, and many such glasses soften or crystallise below 600 K.", "at_300_k_w_per_m_k": 0.179, "along_x_y_and_z_at_300_k_w_per_m_k": [0.19, 0.184, 0.163], "by_temperature_w_per_m_k": {"100 K": 0.165, "150 K": 0.173, "200 K": 0.176, "250 K": 0.178, "300 K": 0.179, "400 K": 0.18, "500 K": 0.18, "600 K": 0.18}}, "dielectric_response": {"method": "Perturbation theory in r²SCAN+rVV10 by our DFT code, on one shifted k-point, with the ions' part from the harmonic modes at Γ. One soft mode can dominate that part in a cell.", "known_error": "These weren't checked against measurements, and defect levels in a quenched cell's gap can inflate them. In 99 chalcogenide cells the electronic constant was a median 6% above that of a method in VASP, and the static one 9%. In this cell, the program warned that the k-points may be too few for this response.", "electronic_dielectric_constant": 22.8, "static_dielectric_constant": 42.7, "mean_born_charges_e": {"Ge": 2.31, "Te": -1.97}}, "notes_on_the_results": {"remarks": ["2 of the 6 melts showed Bragg peaks at first, and ended amorphous only when cooled again, faster.", "1 of the 6 melts ended with crystallites or stacked layers, and is left out."]}, "run_times": ["r²SCAN+rVV10 relaxation, perturbation theory with a field and Allen–Feldman sums in our DFT code (100 atoms): 1,213 s on 16 vCPUs (AMD EPYC)."]}